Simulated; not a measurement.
{"formula": "ZrRhPdPt", "space_group": "Pmmm", "property": "orbital make-up of the electronic states", "method": {"name": "r²SCAN, with Löwdin's projections of the states", "program": "our DFT code", "known_error": "In our tests on 61 crystals, our DFT code and VASP agreed within 0.05 eV on a centre and 1 point on a share nine times in ten, but another choice of orbitals often changes a share by 10 to 60% of itself, and typically moves a centre by 0.1 eV, or by 0.3 for an early metal's d and 0.7 for a metal's p."}, "notes": ["Our DFT code projects the states on free atoms' orbitals, made orthogonal by Löwdin's method, and our own script averages over energy, so counts and shares are approximate.", "A shell's centre is the mean energy of the middle 80% of its filled states, over all its element's atoms, and its marks are the means around their 10% and 90% points. Its count includes its share of the bonds, so a formally empty shell has one too.", "Energies are from the Fermi level, and states are counted down to −12 eV, or −17 for Zr 4d. A shell may have gaps between its marks, so its centre is a mean and needn't be a level. Weight in a distant band can pull a mark far out, and the centre too.", "Densities of states are of both spins, and are converged to about 5%, except beside narrow peaks and in dips. Those at the Fermi level are averaged over about 0.1 eV, so beside a steep edge they take in its tail.", "The rest of the states lies in shells that aren't named, such as most elements' outer s, or in no orbital, as between the atoms. Most metals' empty p shells aren't projected on, so their neighbours' counts and shares take in part of that weight.", "These states are calculated without spin–orbit coupling, which would split Pt 5d."], "structure": {"cell": {"a": 3.941, "b": 3.956, "c": 4.045}, "sites": [["Zr", "1a", 0, 0, 0], ["Rh", "1f", 0.5, 0.5, 0], ["Pd", "1g", 0, 0.5, 0.5], ["Pt", "1d", 0.5, 0, 0.5]], "relaxed_in": "r²SCAN", "starting_structure": "a calculated one from the Alexandria database"}, "values": {"filled_shells": {"Zr 4d": {"electrons_per_atom": 2.9, "centre_eV": -3.13, "lower_mark_eV": -5.4, "upper_mark_eV": -0.7}, "Rh 4d": {"electrons_per_atom": 8.3, "centre_eV": -2.31, "lower_mark_eV": -4.8, "upper_mark_eV": -0.6}, "Pd 4d": {"electrons_per_atom": 9.2, "centre_eV": -3.31, "lower_mark_eV": -5.1, "upper_mark_eV": -1.3}, "Pt 5d": {"electrons_per_atom": 8.9, "centre_eV": -3.48, "lower_mark_eV": -5.2, "upper_mark_eV": -1.2}}, "states_at_the_fermi_level_per_eV_per_atom": 0.82, "mean_states_per_eV_per_atom_in_ranges_from_the_fermi_level": {"−1.5 to 0 eV": 1.0, "−0.3 to 0 eV": 0.91, "0 to 0.3 eV": 0.5, "0 to 1.5 eV": 0.18}, "shares_at_the_fermi_level_percent": {"Rh 4d": 38, "Pd 4d": 24, "Pt 5d": 23, "Zr 4d": 7, "the rest": 8}, "states_at_the_fermi_level_per_eV_per_atom_of_its_element": {"Zr 4d": 0.23, "Rh 4d": 1.25, "Pd 4d": 0.77, "Pt 5d": 0.77}}, "ground_state": {"method": "r²SCAN", "program": "our DFT code", "energy_above_hull_meV_per_atom": 18, "magnetic_order": "none"}, "notes_on_the_results": {"notes": ["Within 1.5 eV of the Fermi level the density of states, per eV and atom and averaged over about 0.1 eV, is highest (1.41) at the lower end of that range. Within 1.5 eV of the Fermi level it is lowest (0.037) at +1.00 eV."]}, "run_times": {"this_property": ["Our DFT code, r²SCAN single point with density of states (4 atoms, 9×9×9 k-mesh, 4,624-point k-mesh for the density of states): 76 s on 4 vCPUs (Intel Xeon)."]}}